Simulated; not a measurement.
{"formula": "SrY3Co", "space_group": "Pm-3m", "property": "a calculation that gave no result", "of": {"calculation": "the spins' linear response", "settings": {"transition": "Néel", "functional": "r2SCAN"}}, "method": {"name": "the spins' linear response, for the crystal as relaxed in r²SCAN", "program": "dft"}, "notes": ["The remaining notes are on the crystal's structure and ground state.", "r²SCAN puts the magnetic metals Cr, Fe and Co too low in energy beside many of their compounds, so one that has been made can seem unstable, most of all where that element is among its competing phases.", "r²SCAN can give a metal moments that are too large, or that the real one lacks, and can choose the wrong order."], "structure": {"cell": {"a": 5.417}, "sites": [["Sr", "1a", 0, 0, 0], ["Y", "3c", 0, 0.5, 0.5], ["Co", "1b", 0.5, 0.5, 0.5]], "relaxed_in": "r²SCAN", "starting_structure": "a calculated one from the Alexandria database"}, "ground_state": {"method": "r²SCAN", "program": "dft", "energy_above_hull_meV_per_atom": 97, "magnetic_order": "antiferromagnetic"}, "notes_on_the_results": {"notes": ["The calculation in r²SCAN gave no ordering temperature. The response couldn't be completed, as happens where a moment dies on the finer mesh or the state is unstable, so there are no values."]}, "run_times": {"this_calculation": ["r²SCAN single point (10 atoms, 4×4×4 k-mesh, spin-polarised, light settings): 24 s on 4 vCPUs (Intel Xeon).", "r²SCAN single point with exchange couplings, stopped by an error (10 atoms, 7×7×7 k-mesh, spin-polarised): 60 s on 16 vCPUs (Intel Xeon).", "Together these used 18 vCPU-minutes."]}}